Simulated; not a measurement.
{"formula": "Bi2O2S", "space_group": "P-3m1", "property": "band gap", "method": {"name": "HSE06, without phonons or spin–orbit coupling, but for the values that name the coupling", "program": "dft", "known_error": "In our tests on 56 compounds of Tl, Pb or Bi, HSE06 without spin–orbit coupling missed the measured gap by 0.5 eV on average, and was usually too wide."}, "notes": ["HSE06's band edges were sought on its k-mesh, at points where the ground state's bands lie at or near their edges, and where its own levels pointed to a narrower gap. So a place that symmetry doesn't fix is usually taken from those bands, and is only rough.", "The change that spin–orbit coupling makes to the gap is from HSE06 made self-consistent with it.", "In our tests on 16 gaps under 4 eV, HSE06 with the coupling was 0.2 eV narrower than measured on average, and it can be 1 eV narrower in an ionic crystal.", "Coordinates of k are in the reciprocal axes of the conventional cell."], "caution": "The crystal's structure or ground state is in some doubt; see the notes after the results.", "values": {"band_gap_eV": 2.37, "gap_type": "indirect", "valence_top_at": "Γ", "conduction_bottom_at": "L", "least_direct_gap_eV": 2.83, "least_direct_gap_at": "near k = (0.22, 0.22, 0)", "band_gap_with_spin_orbit_eV": 1.83, "least_direct_gap_with_spin_orbit_eV": 1.92}, "structure": {"cell": {"a": 3.964, "c": 6.794}, "sites": [["Bi", "2d", "1/3", "2/3", 0.2788], ["O", "2d", "1/3", "2/3", 0.6205], ["S", "1a", 0, 0, 0]], "relaxed_in": "r²SCAN", "starting_structure": "a calculated one from the Open Quantum Materials Database"}, "ground_state": {"method": "r²SCAN", "program": "dft", "energy_above_hull_meV_per_atom": 40, "band_gap_eV": 1.95, "band_gap_with_spin_orbit_eV": 1.46, "magnetic_order": "none"}, "notes_on_the_results": {"notes": ["The remaining notes are on the crystal's structure and ground state.", "The crystal lies 40 meV per atom above another structure of this formula, one from the Materials Project in space group Pnnm."]}, "run_times": {"this_property": ["HSE06 single point with band energies, 2 runs (5 atoms): 10 s (75 k-points, bands at 3 k-points) and 13 s (144 k-points, bands at 6 k-points) on 16 vCPUs (AMD EPYC).", "HSE06+SOC single point with band energies (5 atoms, 75 k-points, bands at 3 k-points): 61 s on 16 vCPUs (Intel Xeon).", "Together these used 22 vCPU-minutes."]}}